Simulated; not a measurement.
{"formula": "Ca2La8Cr5Ti5O30", "space_group": "P-1", "property": "magnetic ground state among collinear orders", "method": {"name": "r²SCAN+U (U = 1 eV on Cr and 1.4 eV on Ti)", "program": "dft", "known_error": "On oxides and halides with a U in our tests, it told rightly whether a magnet has a net moment or is an antiferromagnet in 158 of 184, missed measured ordered moments by 0.3 μB on average, and gave an order to 10 of 11 that really have none. Its competing phases and elements may have used any of our builds. Put on one zero, their energies agreed within 0.13 meV per atom in nine of ten, but about one magnetic run in fifty ended in another state."}, "notes": ["The moments are spins alone, and a site's is that within a sphere whose radius is about 0.4 of its atom's shortest bond.", "A label such as Cr1 counts that element's sites, in the structure's order.", "In our tests on oxides, the gap in r²SCAN with a U missed measured ones by 0.5 eV on average, and was about as often too wide as too narrow."], "caution": "Some of these results are doubtful; see the notes after them.", "values": {"magnetic_order": "ferrimagnetic", "kind_of_order_is_decided_in_this_method": true, "net_moment_μB_per_formula_unit": 0.0, "site_moments_μB": {"Cr1": 2.37, "Cr2": 2.35, "Cr3": -2.37, "Ti1": -0.61, "Ti2": -0.58, "Ti3": -0.12}, "list_of_orders": [{"order": "the ground state's order (spins opposed in all of the Cr2–Ti2 pairs at 3.90 Å, all of the Cr1–Cr3 pairs at 3.90 Å, all of the Cr2–Cr3 pairs at 3.90 Å and none of the Ti1–Ti2 pairs at 5.49 Å)", "energy_meV_per_magnetic_atom": -39}, {"order": "spins opposed in all of the Cr2–Ti2 pairs at 3.90 Å, all of the Cr1–Cr3 pairs at 3.90 Å, all of the Cr2–Cr3 pairs at 3.90 Å and half of the Ti1–Ti2 pairs at 5.49 Å", "energy_meV_per_magnetic_atom": -39}, {"order": "spins opposed in none of the Cr2–Ti2 pairs at 3.90 Å, all of the Cr1–Cr3 pairs at 3.90 Å, all of the Cr2–Cr3 pairs at 3.90 Å and none of the Ti1–Ti2 pairs at 5.49 Å", "energy_meV_per_magnetic_atom": -32}, {"order": "parallel spins", "energy_meV_per_magnetic_atom": 0}]}, "structure": {"cell": {"a": 5.544, "b": 5.568, "c": 22.478, "alpha": 89.9, "beta": 97.37, "gamma": 119.9}, "sites": [["Ca", "2i", 0.0984, 0.5457, 0.6584], ["La", "2i", 0.1042, 0.0539, 0.1493], ["La", "2i", 0.2854, 0.143, 0.4471], ["La", "2i", 0.3017, 0.6529, 0.9502], ["La", "2i", 0.5028, 0.2552, 0.753], ["Cr", "1a", 0, 0, 0], ["Cr", "2i", 0.1995, 0.601, 0.8007], ["Cr", "2i", 0.4011, 0.7002, 0.0993], ["Ti", "1g", 0, 0.5, 0.5], ["Ti", "2i", 0.201, 0.0986, 0.3001], ["Ti", "2i", 0.4072, 0.205, 0.602], ["O", "2i", -0.0568, 0.2631, 0.7476], ["O", "2i", 0.0988, 0.1184, 0.6458], ["O", "2i", 0.0727, 0.8218, 0.7514], ["O", "2i", 0.1313, 0.7805, 0.0495], ["O", "2i", 0.1124, 0.4962, 0.1519], ["O", "2i", 0.2576, 0.3425, 0.0523], ["O", "2i", 0.1704, 0.8847, 0.5436], ["O", "2i", 0.2592, 0.6875, 0.4412], ["O", "2i", 0.2944, 0.4185, 0.5467], ["O", "2i", 0.3284, 0.3789, 0.8506], ["O", "2i", 0.3093, 0.0952, 0.9528], ["O", "2i", 0.4566, 0.9432, 0.8535], ["O", "2i", 0.3357, 0.4628, 0.3454], ["O", "2i", 0.4917, 0.3065, 0.2453], ["O", "2i", 0.4866, 0.029, 0.3497]], "relaxed_in": "r²SCAN+U (U = 1 eV on Cr and 1.4 eV on Ti)", "starting_structure": "a calculated one from the Materials Project"}, "ground_state": {"method": "r²SCAN+U", "program": "dft", "energy_above_hull_meV_per_atom": 11}, "notes_on_the_results": {"notes": ["By their coarse meshes of k-points, the list's energies can be several meV off.", "The crystal's relaxation moved far from the starting structure.", "The lowest calculated mixture of competing phases rests on the fitted energy of Cr, with which that metal's compounds are usually off by 0.1 eV for each of its atoms, and seldom by over 0.3. Alloys and other metal-rich compounds of Cr are left out in r²SCAN+U, and one of them might lower the mixture.", "Spins are opposed in all of the Cr1–Cr3 pairs at 3.90 Å and in all of the Cr2–Cr3 pairs at 3.90 Å. The pairs that O bridges at over 140° are Cr–O–Cr at 3.90 Å (157 to 160°), all opposed; and Cr–O–Ti at 3.91 Å (157 to 160°), all opposed.", "This is the lowest state found from 79 collinear starts. The list's distances and energies, per magnetic atom, are from rougher runs with fewer k-points, on the structure relaxed from parallel spins. With the two compared states relaxed and with the full k-points, this state lies 43 meV per magnetic atom below parallel spins. The list leaves out further states, from −31 up. The atoms that count as magnetic here are all of the Cr and 3/5 of the Ti.", "The electrons with a U may settle in several states, and this is the lowest that a search found in this cell."]}}